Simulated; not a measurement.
{"material": "Al0.83Sc0.17N with Gd on 8.33% of the cation sites, stress-free", "series": ["Wurtzites with 4 Gd on cation sites, in a cell of 48 formula units, stress-free: the host changes", "Al0.83Sc0.17N with 4 X on cation sites, in a cell of 48 formula units, stress-free: the element X changes", "Al0.83Sc0.17N with n Gd on cation sites, in a cell of 48 formula units, stress-free: the number n changes"], "method": "Plane-wave PAW DFT in our DFT code, with static nuclei, in a neutral periodic cell of 48 formula units, Al36Sc8Gd4N48. Structures were searched with the learned potential PET-MAD, which also proposed the steps, and relaxed on r²SCAN+rVV10's forces at the k-point (¼, ¼, ¼). Values in r²SCAN, PBEsol and LDA are each relaxed again in that functional, on its own lattice, and HSE06's are single points on the r²SCAN+rVV10 structures. Energies, gaps and charges are taken on four k-points that include Γ, after a search for lower electronic states, which also tries spin in the main method, and in the others if the gap is narrow. A gap is between the last filled and the first empty level there, a defect's included. The smooth cutoff is centred at 570 eV, or 510 eV in HSE06. The cell's size and c/a are free, and it keeps its hexagonal shape. The cations are in one fixed quasi-random arrangement. The 4f shell of Gd is held in the core. Coordinations are Hoppe's effective ones, with their weighted bond lengths. The dopants' and vacancies' sites aren't searched again in the reversed state, so it can differ in energy. Uniform reversal is a climbing elastic band on which the columns of atoms along c are held in step. The atoms are otherwise free. A barrier is its top over the starting state. That top wasn't tested for a second unstable direction, so a lower way may lie beside it. The polarisation is half the charge that a reversal moves along c, by Berry phases. Those phases, and the images' and the reversed state's energies, are at (¼, ¼, ¼). The steepest slope is the field along c at which the band's own path would run downhill throughout. Nothing is relaxed in a field, so it only estimates the intrinsic coercive field. Real films switch by nuclei and moving walls, at lower fields. The free path holds no atoms, and its barrier depends on the cell's size. It was searched with PET-MAD, on which its way between the saddles rests. The other methods have only the saddle that is highest in the main one.", "known_errors": ["The checks against measurements give mean differences, for r²SCAN+rVV10 unless another method is named. Our marks were set beforehand. A value's is in brackets, and changes between compositions or stresses have to be within 50% of their size, with 80% going the right way.", "The polarisation, against the remanent one of AlScN, AlBN, AlYN, AlGdN, GaScN and ZnMgO films: 7% off on 15 values (mark 10%); the changes are 37% off; 6 of 6 go the right way. This met our marks.", "The steepest slope of a uniform reversal's energy against its polarisation, in stress-free cells, against alloy films' coercive fields: 4.0 times as large on 9 values (mark 50%). This missed our marks. In clamped AlScN it's 6 times. Films switch by nuclei and moving walls.", "That slope's relative changes, against those of coercive fields: the changes are 39% off; 12 of 14 go the right way. This met our marks.", "Barriers have no measured values. Other dopants weren't checked, nor the effects of vacancies.", "VASP's r²SCAN+rVV10 differs by 1% on 6 barriers (of 228 meV per formula unit on average).", "In undoped crystals, on 24 barriers (of 409 meV per formula unit on average), the differences from the RPA are 3% for r²SCAN+rVV10, 4% for r²SCAN, 8% for PBEsol, 4% for LDA and 2% for HSE06.", "The free path is searched twice, the second time harder, and the lower sound one is kept. ", "Our DFT code warns that the Berry phases' mesh is coarse, but 2×2×4 k-points changed 7 polarisations by 0.2% at most.", "Another quasi-random arrangement of the dopants changed 12 uniform barriers by 4% on average, and 19 meV per formula unit at most."], "starting_state": {"r²SCAN+rVV10": {"a_A": 3.247, "c_A": 5.049, "c_over_a": 1.555, "mean_u": 0.3903, "least_and_most_buckling_of_a_column_A": [0.29, 0.66], "volume_per_cation_site_A3": 23.05, "by_element": {"Al": {"coordination": 4.0, "bond_A": 1.909, "bader_charge_e": 2.49}, "Gd": {"coordination": 4.1, "bond_A": 2.221, "bader_charge_e": 1.85}, "Sc": {"coordination": 3.9, "bond_A": 2.076, "bader_charge_e": 1.88}, "N": {"coordination": 3.7, "bond_A": 1.937, "bader_charge_e": -2.34}}}, "gap_eV": {"r²SCAN+rVV10": 3.68, "HSE06": 4.51}}, "uniform_reversal": {"by the layered hexagonal structure": {"motion": "Each buckled layer flattens, and buckles the other way.", "barrier_meV_per_formula_unit": {"r²SCAN+rVV10": 170.8, "r²SCAN": 180.5, "PBEsol": 129.6, "LDA": 126.2, "HSE06": 167.5}, "polarisation_uC_per_cm2": {"r²SCAN+rVV10": 115.6, "r²SCAN": 115.8, "PBEsol": 114.3, "LDA": 115.6}, "steepest_slope_as_a_field_there_and_back_MV_per_cm": {"r²SCAN+rVV10": [21.2, 21.3], "r²SCAN": [22.3, 22.3], "PBEsol": [17.0, 17.1], "LDA": [17.0, 17.2]}, "reversed_state's_energy_meV_per_formula_unit": {"r²SCAN+rVV10": 4.0, "r²SCAN": 3.8, "PBEsol": 3.3, "LDA": 3.6}, "r²SCAN+rVV10": {"anions'_mean_travel_against_the_cations_A": 1.111, "effective_charge_of_an_anion_over_that_travel_e": -2.99, "images": {"charge_switched_uC_per_cm2": [0.0, 7.2, 17.0, 31.2, 51.9, 81.2, 121.9, 155.7, 182.2, 201.1, 214.4, 224.1, 231.2], "energy_meV_per_formula_unit": [0.0, 9.7, 37.1, 79.9, 127.7, 161.6, 170.2, 161.1, 126.7, 81.3, 40.9, 13.7, 4.0], "largest_force_left_eV_per_A": 0.08}}, "top": {"r²SCAN+rVV10": {"a_A": 3.419, "c_A": 4.342, "c_over_a": 1.27, "mean_u": 0.5057, "least_and_most_buckling_of_a_column_A": [-0.03, -0.01], "volume_per_cation_site_A3": 21.98, "by_element": {"Al": {"coordination": 4.4, "bond_A": 1.969, "bader_charge_e": 2.51}, "Gd": {"coordination": 4.9, "bond_A": 2.24, "bader_charge_e": 1.84}, "Sc": {"coordination": 4.8, "bond_A": 2.106, "bader_charge_e": 1.88}, "N": {"coordination": 4.3, "bond_A": 2.0, "bader_charge_e": -2.35}}}, "gap_eV": {"r²SCAN+rVV10": 2.04, "HSE06": 2.81}}}}, "lowest_free_path_found": {"search": "PET-MAD relaxed 10 paths, towards 1 reversed state. The one that was kept, by its r²SCAN+rVV10 top, began as the route by the layered hexagonal structure, taken by single columns. It has 19 high summits in PET-MAD, of which r²SCAN+rVV10 refined 1.", "barrier_meV_per_formula_unit": {"r²SCAN+rVV10": 63.4, "r²SCAN": 60.7, "PBEsol": 61.3, "LDA": 64.0, "HSE06": 59.1}, "r²SCAN+rVV10": {"barrier_eV_per_cell": 3.04, "barrier_over_the_lowest_uniform_one": 0.37, "columns_at_the_top": {"under a fifth of the way": 16, "on their way": 1, "over four fifths of the way": 7}}, "top": {"r²SCAN+rVV10": {"a_A": 3.263, "c_A": 5.069, "c_over_a": 1.553, "mean_u": 0.4533, "least_and_most_buckling_of_a_column_A": [-0.67, 0.66], "volume_per_cation_site_A3": 23.37, "by_element": {"Al": {"coordination": 3.9, "bond_A": 1.902, "bader_charge_e": 2.49}, "Gd": {"coordination": 4.2, "bond_A": 2.239, "bader_charge_e": 1.87}, "Sc": {"coordination": 3.9, "bond_A": 2.081, "bader_charge_e": 1.89}, "N": {"coordination": 3.6, "bond_A": 1.931, "bader_charge_e": -2.34}}}, "gap_eV": {"r²SCAN+rVV10": 3.14, "HSE06": 3.91}}}, "changes": {"from": "AlN with Sc on 16.7% of the cation sites, stress-free", "the barrier to uniform reversal by the layered hexagonal structure, in meV per formula unit": {"r²SCAN+rVV10": 21.4, "r²SCAN": 21.8, "PBEsol": 13.6, "LDA": 14.5, "HSE06": 20.6, "methods_agree_on_the_sign": "yes"}, "the barrier on the lowest free path found, in meV per formula unit": {"r²SCAN+rVV10": -13.4, "r²SCAN": -13.3, "PBEsol": -12.5, "LDA": -12.4, "HSE06": -14.6, "methods_agree_on_the_sign": "yes"}, "the polarisation that reverses by the layered hexagonal structure, in μC/cm²": {"r²SCAN+rVV10": -7.8, "r²SCAN": -7.7, "PBEsol": -8.0, "LDA": -8.2, "methods_agree_on_the_sign": "yes"}}, "r²SCAN+rVV10_structure_at_the_top_by_the_layered_hexagonal_structure": {"cell_A": [[10.257, 0.0, 0.0], [0.0, 11.844, 0.0], [0.0, 0.0, 8.683]], "fractional_positions": {"Al": "0.0033 0.9982 0.9715; 0.1660 0.2369 0.9826; 0.0015 0.1575 0.2223; 0.1677 0.4042 0.2197; 0.9990 0.9976 0.4707; 0.1645 0.2398 0.4602; 0.0014 0.1511 0.7203; 0.0049 0.4970 0.9806; 0.1667 0.7591 0.9603; 0.1677 0.9263 0.2174; 0.0007 0.4989 0.4625; 0.1654 0.7583 0.4818; 0.9971 0.6763 0.7211; 0.1634 0.9222 0.7248; 0.3302 0.0004 0.9705; 0.4980 0.2429 0.9732; 0.3356 0.1655 0.2172; 0.4960 0.4054 0.2245; 0.5014 0.2429 0.4687; 0.3340 0.1577 0.7255; 0.3307 0.4946 0.9786; 0.4991 0.7631 0.9662; 0.4983 0.9266 0.2220; 0.5009 0.7613 0.4762; 0.5019 0.9235 0.7200; 0.8391 0.2376 0.9752; 0.6651 0.1639 0.2259; 0.6691 0.0004 0.4704; 0.8361 0.2343 0.4675; 0.6669 0.1581 0.7166; 0.8339 0.7625 0.9595; 0.8344 0.9282 0.2253; 0.6616 0.5040 0.4662; 0.8321 0.7609 0.4827; 0.6666 0.6822 0.7128; 0.8348 0.9228 0.7168", "Gd": "0.1623 0.4033 0.7239; 0.0004 0.6756 0.2212; 0.8315 0.4101 0.7176; 0.6626 0.5084 0.9752", "Sc": "0.3313 0.0010 0.4723; 0.4997 0.4074 0.7165; 0.3359 0.6741 0.2180; 0.3323 0.4981 0.4614; 0.3360 0.6738 0.7230; 0.6677 0.0007 0.9726; 0.8352 0.4022 0.2261; 0.6633 0.6825 0.2310", "N": "0.0022 0.9983 0.2246; 0.1672 0.2389 0.2192; 0.0032 0.1593 0.4683; 0.1556 0.4033 0.4567; 0.9994 0.9947 0.7237; 0.1653 0.2165 0.7290; 0.0009 0.1590 0.9803; 0.1669 0.4087 0.9910; 0.0112 0.4879 0.2238; 0.1781 0.7727 0.2202; 0.0008 0.6703 0.4896; 0.1553 0.9160 0.4767; 0.9995 0.5202 0.7264; 0.1578 0.7625 0.7285; 0.9966 0.6718 0.9571; 0.1668 0.9222 0.9707; 0.3323 0.0047 0.2190; 0.5009 0.2426 0.2250; 0.3332 0.1759 0.4721; 0.5069 0.4050 0.4671; 0.3336 0.9967 0.7286; 0.5007 0.2300 0.7237; 0.3345 0.1629 0.9770; 0.4823 0.4023 0.9809; 0.3329 0.4886 0.2193; 0.4972 0.7709 0.2266; 0.3331 0.6802 0.4750; 0.5103 0.9202 0.4739; 0.3394 0.5021 0.7285; 0.5091 0.7655 0.7213; 0.3359 0.6683 0.9723; 0.4877 0.9202 0.9743; 0.6657 0.0033 0.2289; 0.8347 0.2274 0.2303; 0.6658 0.1635 0.4725; 0.8359 0.4113 0.4634; 0.6674 0.9983 0.7190; 0.8369 0.2197 0.7190; 0.6677 0.1765 0.9758; 0.8527 0.4006 0.9833; 0.6540 0.4987 0.2407; 0.8242 0.7751 0.2315; 0.6656 0.6764 0.4797; 0.8338 0.9247 0.4765; 0.6548 0.5207 0.7059; 0.8323 0.7607 0.7162; 0.6667 0.6970 0.9666; 0.8462 0.9190 0.9726"}}, "run_times": ["one route's r²SCAN+rVV10 relaxations and elastic bands in our DFT code, with starts and steps from PET-MAD (96 atoms): 504 s on 8 vCPUs (AMD EPYC).", "a search for paths with PET-MAD, and its r²SCAN+rVV10 saddles in our DFT code, 2 runs (96 atoms): 1,601 to 4,074 s each on 16 vCPUs (AMD EPYC, Intel Xeon).", "r²SCAN+rVV10 single points in our DFT code, with a search for lower electronic states and Bader charges (96 atoms): 1,020 s on 8 vCPUs (Intel Xeon).", "the phases, bands and saddle relaxed again in r²SCAN, in our DFT code, with steps from PET-MAD (96 atoms): 943 s on 8 vCPUs (Intel Xeon).", "r²SCAN single points in our DFT code, with a search for lower electronic states (96 atoms): 440 s on 8 vCPUs (Intel Xeon).", "the phases, bands and saddle relaxed again in PBEsol, in our DFT code, with steps from PET-MAD (96 atoms): 843 s on 8 vCPUs (Intel Xeon).", "PBEsol single points in our DFT code, with a search for lower electronic states (96 atoms): 558 s on 8 vCPUs (Intel Xeon).", "the phases, bands and saddle relaxed again in LDA, in our DFT code, with steps from PET-MAD (96 atoms): 482 s on 8 vCPUs (AMD EPYC).", "LDA single points in our DFT code, with a search for lower electronic states (96 atoms): 268 s on 8 vCPUs (AMD EPYC).", "HSE06 single points in our DFT code, with a search for lower electronic states (96 atoms): 818 s on 16 vCPUs (AMD EPYC).", "r²SCAN+rVV10 single points in our DFT code, with a search for lower electronic states and Berry phases (96 atoms): 852 s on 16 vCPUs (Intel Xeon).", "r²SCAN single points in our DFT code, with a search for lower electronic states and Berry phases (96 atoms): 1,050 s on 8 vCPUs (Intel Xeon).", "PBEsol single points in our DFT code, with a search for lower electronic states and Berry phases (96 atoms): 490 s on 8 vCPUs (Intel Xeon).", "LDA single points in our DFT code, with a search for lower electronic states and Berry phases (96 atoms): 279 s on 8 vCPUs (AMD EPYC)."]}